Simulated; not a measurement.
{"material": "amorphous SiO₂/largely crystalline HfO₂ with an oxide layer of 75% Be and 25% Ce", "family": "dipole layers between amorphous silica and largely crystalline hafnia", "design": {"dopant": "Be", "codopant": "Ce", "share": 25}, "added_cations_1e14_per_cm2": {"Be": 5.44, "Ce": 1.81}, "method": "Learned potentials made this structure. NEP89 quenched the two films, and PET-MAD relaxed them, and then, with every mass set to 25 u, melted the middle of the stack at 5000 K, held it at 3200 K for 4.5 ps, cooled it to 1400 K in 9 ps and then to 100 K, and relaxed it. r²SCAN at 500 eV (PAW, Γ point, dipole correction) then relaxed it for up to 12 steps, towards 0.12 eV/Å. Atoms tagged 0 stayed where the potentials put them, and those tagged 2 moved as one body. The undoped stacks' and crystalline oxides' values were calculated beforehand in the DFT code, with the same PAW files. A threshold shift is the vacuum step of a blank, which is the same stack with a layer of HfO₂, less this stack's.", "check_against_measurements": "This method missed its check: for six elements, differences between mean shifts were 0.32 V off, where 0.25 was allowed and predicting no change gives 0.44. That supports a large change's direction, and not its size. The other quantities are unchecked. No measured shift was compared for Be. No measured shift was compared for Ce.", "limits": "There is no silicon channel, gate metal or fixed charge, and the layer was put at the interface by hand. The potentials have no explicit long-range electrostatics. PET-MAD's energies favour large dipoles more than r²SCAN's do, so it probably exaggerates differences between layers. The slab's free faces can set its gap. The melt's height is fixed by an assumed volume for each oxide, which the added thickness mostly repeats.", "note": "This is one small glass. Its step scatters from glass to glass by 0.6 to 1.2 V, depending on the layer, so only the mean of many is a prediction. A state's shares are as the DFT code divides it among the atoms, and another division would give other shares.", "zero_of_the_shifts": "The blank only adds HfO₂ to HfO₂, which should shift nothing, yet its vacuum step lies 0.26 ± 0.05 V from that of the stack with no layer, for an unknown cause. So the zero of these shifts is unsure by about that much, and those from the blank were mostly more negative than the measured ones. This layer's mean shift is negative from the blank and positive from the stack with no layer, so the calculation doesn't show which way it moves a threshold.", "threshold_shift_of_all_cells_V": {"mean": -0.1, "standard_error": 0.067, "cells": 124, "mean_from_the_stack_with_no_layer": 0.153}, "r2SCAN": {"vacuum_step_hafnia_less_silica_eV": -1.253, "slab_gap_eV": 1.334, "highest_filled_state_shares": {"Si": 0.04, "O": 0.93, "Hf": 0.01, "Ce": 0.0, "Be": 0.02}, "lowest_empty_state_shares": {"Si": 0.0, "O": 0.04, "Hf": 0.0, "Ce": 0.96, "Be": 0.0}, "threshold_shift_V": -0.66, "largest_force_left_eV_per_angstrom": 0.091, "dopants": {"Be": {"effective_coordination_number": 3.28, "oxygen_bond_angstrom": 1.578, "share_of_its_oxygens_on_Si": 0.39, "share_of_its_oxygens_on_Hf": 0.61}, "Ce": {"effective_coordination_number": 5.11, "oxygen_bond_angstrom": 2.245, "share_of_its_oxygens_on_Si": 0.42, "share_of_its_oxygens_on_Hf": 0.58}}, "Si_O_Si_bridges": 44, "oxygens_on_one_Si": 8, "O_O_bonds": 0}, "structure_from_the_learned_potentials": {"cell_angstrom": [10.5, 10.5, 28.0], "elements": "Si Si O O O O Si Si O Si Si Si O O Si O O O O O Si Si Si O Si Si O O Si Si O Si O O O O O Si Si O O O O O O O O O O O Si O Si O O O Si O O O Si O O O O O O O O Si Si O O O O O O O O Hf Hf O Hf Hf O O Hf O O Hf Hf O O O Hf O O O O O O O Hf O O Hf Hf Hf Hf O O Hf Hf O O O Hf Hf O O O O O O Hf O O Hf Hf O O O O Hf O O Hf O O O Hf O Hf O O Ce O O O O Be O Be Ce Be Be O Be O O O Be", "tags": "010100010111011111010101011000001110111100011011101101011010000110011010122222112222222112211212121211111112222112212221112122121212211111221111111111111111111111", "positions_angstrom": [[0.085, 1.847, 6.278], [1.034, 8.071, 9.262], [5.733, 1.923, 8.941], [1.446, 2.807, 11.378], [9.48, 2.924, 5.647], [9.494, 8.159, 6.218], [8.336, 3.964, 6.274], [1.552, 10.008, 11.593], [6.788, 7.422, 5.988], [2.893, 2.159, 11.183], [6.87, 2.134, 10.044], [3.091, 2.759, 14.039], [6.843, 3.628, 5.699], [3.14, 6.226, 11.693], [4.533, 7.106, 11.375], [5.282, 5.921, 14.918], [5.664, 5.907, 11.373], [9.469, 8.345, 13.0], [8.656, 5.58, 6.17], [4.758, 8.18, 12.504], [0.212, 9.227, 6.569], [0.157, 3.744, 11.347], [4.4, 2.756, 8.546], [9.558, 3.104, 12.337], [8.275, 7.118, 6.65], [8.778, 7.24, 9.739], [1.476, 8.703, 10.664], [4.267, 8.167, 5.207], [3.259, 9.254, 5.957], [3.869, 7.798, 8.325], [1.657, 8.867, 5.846], [5.261, 3.991, 5.96], [7.259, 2.16, 13.326], [8.152, 6.042, 10.608], [1.974, 1.735, 14.554], [4.216, 2.88, 5.335], [2.004, 9.549, 13.063], [6.724, 0.791, 12.685], [7.04, 5.104, 11.346], [3.618, 2.963, 9.956], [1.594, 2.156, 5.729], [10.28, 0.24, 6.082], [2.362, 7.375, 8.753], [4.578, 7.732, 9.815], [2.56, 0.588, 10.921], [8.092, 7.309, 8.27], [8.345, 1.693, 9.496], [3.706, 2.313, 12.582], [6.897, 3.677, 10.559], [3.715, 9.208, 7.528], [8.332, 3.35, 13.354], [8.643, 8.698, 10.496], [5.203, 6.975, 5.886], [7.577, 4.729, 12.85], [8.313, 3.641, 7.855], [8.058, 10.253, 12.709], [9.202, 9.443, 11.82], [0.012, 2.103, 7.88], [10.362, 6.982, 9.502], [4.516, 6.73, 7.326], [3.172, 1.799, 6.006], [5.078, 5.465, 5.26], [3.427, 1.845, 7.617], [0.703, 5.182, 11.921], [10.031, 3.724, 9.85], [3.462, 0.288, 5.45], [4.916, 3.97, 7.573], [5.524, 0.14, 13.414], [6.458, 1.047, 11.129], [9.313, 2.744, 8.748], [2.063, 5.607, 12.721], [0.502, 9.185, 8.188], [2.633, 0.985, 17.027], [4.249, 4.331, 20.98], [1.772, 2.576, 22.738], [4.581, 6.081, 22.792], [9.831, 2.574, 22.793], [1.772, 6.078, 22.739], [10.213, 4.393, 17.246], [9.36, 6.216, 17.523], [3.138, 9.578, 21.265], [7.021, 9.579, 22.737], [5.726, 7.827, 22.367], [0.474, 4.323, 22.368], [4.248, 0.829, 20.981], [1.721, 7.828, 20.779], [0.474, 7.824, 22.366], [2.376, 4.155, 16.959], [8.021, 0.857, 17.203], [0.477, 0.824, 22.368], [8.389, 9.577, 21.265], [0.081, 1.009, 16.864], [5.623, 6.157, 19.169], [9.501, 0.825, 20.98], [4.036, 2.56, 17.328], [6.971, 7.824, 20.779], [6.813, 8.535, 14.254], [1.772, 9.576, 22.738], [0.303, 9.618, 18.684], [7.023, 6.08, 22.739], [8.444, 6.034, 15.586], [2.835, 9.592, 18.973], [6.596, 4.325, 18.727], [7.652, 4.068, 17.046], [5.547, 2.584, 18.816], [1.553, 7.884, 18.556], [1.346, 4.324, 18.665], [3.137, 6.08, 21.265], [5.724, 0.827, 22.367], [4.58, 9.577, 22.792], [7.019, 2.576, 22.737], [4.09, 9.459, 17.073], [9.261, 9.692, 17.307], [9.832, 6.075, 22.79], [1.721, 4.327, 20.782], [2.777, 7.728, 17.004], [8.388, 2.574, 21.266], [8.388, 6.075, 21.265], [4.578, 2.58, 22.793], [8.062, 9.586, 19.107], [2.834, 2.599, 19.085], [1.572, 9.839, 15.455], [9.499, 4.323, 20.981], [8.092, 2.621, 19.134], [3.138, 2.579, 21.265], [6.971, 0.826, 20.781], [4.787, 4.614, 17.534], [5.723, 4.328, 22.368], [9.26, 2.572, 17.457], [6.968, 4.329, 20.782], [8.122, 6.016, 19.089], [1.721, 0.829, 20.78], [9.499, 7.826, 20.978], [6.611, 7.916, 18.749], [5.437, 7.85, 16.961], [2.916, 5.977, 19.12], [6.58, 0.801, 18.633], [10.453, 10.452, 11.607], [4.25, 7.829, 20.978], [9.831, 9.575, 22.792], [1.439, 0.844, 18.653], [0.027, 7.809, 16.951], [6.714, 7.149, 15.541], [5.482, 9.555, 18.81], [2.602, 4.332, 13.662], [0.476, 8.266, 14.65], [7.957, 7.907, 17.213], [0.261, 2.544, 18.89], [8.84, 3.434, 14.878], [1.79, 6.595, 14.005], [5.196, 9.154, 13.679], [5.144, 0.816, 17.101], [4.309, 5.67, 18.598], [3.468, 5.542, 15.692], [8.218, 4.521, 15.685], [1.476, 0.912, 15.824], [4.08, 9.354, 15.009], [2.772, 9.868, 14.38], [9.155, 9.446, 15.272], [4.112, 3.104, 15.273], [0.416, 6.177, 18.882], [8.213, 9.196, 14.024]]}, "structure_after_r2SCAN": {"cell_angstrom": [10.5, 10.5, 28.0], "elements": "Si Si O O O O Si Si O Si Si Si O O Si O O O O O Si Si Si O Si Si O O Si Si O Si O O O O O Si Si O O O O O O O O O O O Si O Si O O O Si O O O Si O O O O O O O O Si Si O O O O O O O O Hf Hf O Hf Hf O O Hf O O Hf Hf O O O Hf O O O O O O O Hf O O Hf Hf Hf Hf O O Hf Hf O O O Hf Hf O O O O O O Hf O O Hf Hf O O O O Hf O O Hf O O O Hf O Hf O O Ce O O O O Be O Be Ce Be Be O Be O O O Be", "tags": "010100010111011111010101011000001110111100011011101101011010000110011010122222112222222112211212121211111112222112212221112122121212211111221111111111111111111111", "positions_angstrom": [[0.085, 1.847, 6.278], [1.043, 8.088, 9.26], [5.733, 1.923, 8.941], [1.446, 2.926, 11.344], [9.48, 2.924, 5.647], [9.494, 8.159, 6.218], [8.336, 3.964, 6.274], [1.51, 10.124, 11.5], [6.788, 7.422, 5.988], [2.881, 2.259, 11.152], [6.851, 2.251, 10.035], [3.01, 2.945, 13.956], [6.843, 3.628, 5.699], [3.101, 6.346, 11.612], [4.511, 7.204, 11.348], [5.224, 6.076, 14.797], [5.646, 6.012, 11.433], [9.43, 8.492, 12.882], [8.656, 5.58, 6.17], [4.677, 8.332, 12.435], [0.212, 9.227, 6.569], [0.141, 3.834, 11.311], [4.4, 2.756, 8.546], [9.58, 3.194, 12.344], [8.275, 7.118, 6.65], [8.774, 7.299, 9.731], [1.494, 8.778, 10.633], [4.267, 8.167, 5.207], [3.259, 9.254, 5.957], [3.869, 7.798, 8.325], [1.657, 8.867, 5.846], [5.261, 3.991, 5.96], [7.329, 2.22, 13.425], [8.139, 6.15, 10.653], [1.838, 1.975, 14.438], [4.216, 2.88, 5.335], [1.902, 9.71, 12.998], [6.705, 0.934, 12.701], [7.016, 5.2, 11.344], [3.628, 3.041, 9.936], [1.594, 2.156, 5.729], [10.28, 0.24, 6.082], [2.362, 7.375, 8.753], [4.601, 7.779, 9.787], [2.541, 0.697, 10.861], [8.092, 7.309, 8.27], [8.328, 1.742, 9.544], [3.682, 2.439, 12.551], [6.869, 3.815, 10.485], [3.715, 9.208, 7.528], [8.358, 3.439, 13.361], [8.611, 8.797, 10.392], [5.203, 6.975, 5.886], [7.558, 4.775, 12.833], [8.313, 3.641, 7.855], [8.014, 10.376, 12.577], [9.157, 9.581, 11.69], [0.012, 2.103, 7.88], [10.361, 7.024, 9.542], [4.516, 6.73, 7.326], [3.172, 1.799, 6.006], [5.078, 5.465, 5.26], [3.427, 1.845, 7.617], [0.65, 5.3, 11.843], [10.01, 3.767, 9.825], [3.462, 0.288, 5.45], [4.916, 3.97, 7.573], [5.506, 0.287, 13.425], [6.366, 1.286, 11.192], [9.313, 2.744, 8.748], [2.002, 5.761, 12.627], [0.502, 9.185, 8.188], [2.496, 1.251, 16.886], [4.075, 4.592, 20.807], [1.599, 2.837, 22.565], [4.408, 6.342, 22.619], [9.658, 2.834, 22.62], [1.599, 6.339, 22.566], [10.077, 4.66, 17.104], [9.231, 6.469, 17.399], [2.965, 9.838, 21.092], [6.848, 9.84, 22.564], [5.553, 8.088, 22.194], [0.301, 4.584, 22.194], [4.075, 1.09, 20.808], [1.547, 8.089, 20.606], [0.3, 8.085, 22.193], [2.22, 4.422, 16.778], [7.888, 1.1, 17.021], [0.304, 1.085, 22.195], [8.216, 9.838, 21.092], [-0.056, 1.24, 16.679], [5.459, 6.418, 19.027], [9.328, 1.086, 20.807], [3.902, 2.786, 17.194], [6.798, 8.085, 20.606], [6.772, 8.659, 14.094], [1.599, 9.837, 22.565], [0.157, 9.866, 18.515], [6.849, 6.34, 22.566], [8.408, 6.287, 15.397], [2.692, 9.823, 18.788], [6.441, 4.577, 18.559], [7.498, 4.399, 16.87], [5.406, 2.818, 18.65], [1.42, 8.116, 18.392], [1.188, 4.565, 18.497], [2.964, 6.341, 21.092], [5.55, 1.088, 22.194], [4.407, 9.838, 22.619], [6.845, 2.837, 22.564], [3.978, 9.675, 16.95], [9.127, 9.949, 17.147], [9.658, 6.336, 22.617], [1.548, 4.588, 20.609], [2.654, 7.9, 16.84], [8.214, 2.835, 21.093], [8.215, 6.336, 21.092], [4.405, 2.841, 22.62], [7.912, 9.842, 18.926], [2.667, 2.868, 18.923], [1.497, 10.052, 15.376], [9.325, 4.584, 20.808], [7.937, 2.889, 18.931], [2.965, 2.84, 21.092], [6.797, 1.087, 20.608], [4.631, 4.858, 17.41], [5.55, 4.589, 22.195], [9.117, 2.824, 17.233], [6.795, 4.589, 20.609], [7.957, 6.277, 18.93], [1.548, 1.09, 20.607], [9.326, 8.087, 20.805], [6.475, 8.149, 18.581], [5.319, 8.057, 16.799], [2.758, 6.225, 18.949], [6.448, 1.045, 18.456], [10.417, 10.572, 11.45], [4.076, 8.09, 20.805], [9.658, 9.835, 22.619], [1.277, 1.098, 18.488], [-0.074, 8.035, 16.806], [6.632, 7.332, 15.41], [5.34, 9.785, 18.649], [2.554, 4.515, 13.572], [0.406, 8.451, 14.564], [7.847, 8.136, 17.052], [0.1, 2.786, 18.688], [8.855, 3.615, 14.891], [1.73, 6.771, 13.895], [5.104, 9.315, 13.592], [5.007, 1.033, 16.947], [4.159, 5.933, 18.452], [3.375, 5.791, 15.569], [8.172, 4.791, 15.546], [1.355, 1.14, 15.688], [3.983, 9.501, 14.885], [2.677, 10.022, 14.297], [9.084, 9.638, 15.113], [4.03, 3.296, 15.178], [0.258, 6.43, 18.756], [8.185, 9.3, 13.863]]}, "run_times": ["melt and quench of 2 cells with the learned potential PET-MAD, 64 runs (162 atoms): 1,854 to 4,591 s each on 4 vCPUs (AMD EPYC, Intel Xeon).", "r²SCAN relaxation, 128 runs (162 atoms): 320 to 6,192 s each on 16 vCPUs (AMD EPYC, Intel Xeon).", "HSE06 single point, 4 runs (162 atoms): 455 to 1,738 s each on 16 vCPUs (AMD EPYC, Intel Xeon)."]}